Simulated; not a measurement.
{"formula": "MnNiPdPt", "space_group": "Pmmm", "property": "optical response and colour of a metal", "method": {"name": "r²SCAN", "program": "dft", "known_error": "In our tests on 21 metals, its reflectance near 633 nm missed the measured one by 4 percentage points in the median, but by 19 to 28 in copper, TiN and AuAl₂, and in an earlier test by 38 in VN."}, "notes": ["The spectrum is that of independent particles, without local fields or spin–orbit coupling. The free electrons' damping isn't calculated, but taken as 0.1 eV. The transitions between bands are smeared by 0.1 eV, and their lifetimes, which would smooth peaks and dips, are left out.", "A reflectance is a flat surface's at normal incidence, and the colour is that of its mirror reflection in daylight. They and ε are means over polarisations. The film is free-standing and has that mean ε, and the sunlight is AM1.5G. The sphere is far smaller than the wavelength, and a value for a range is a mean over photon energy. The dip is the lowest clear local minimum from 390 to 750 nm, and its place is only rough.", "These are the figures of the magnetic order that is given, and can change much with that order. The plasma energy and colour can be far off if the moments are false.", "The lowest plasmon is taken as the first energy at which ε₁ rises through zero with an ε₂ under 2, or under 5 if that zero is sharp.", "The remaining notes are on the crystal's structure and ground state.", "r²SCAN can give a metal moments that are too large, or that the real one lacks, and can choose the wrong order."], "structure": {"cell": {"a": 3.669, "b": 3.879, "c": 3.871}, "sites": [["Mn", "1a", 0, 0, 0], ["Ni", "1g", 0, 0.5, 0.5], ["Pd", "1d", 0.5, 0, 0.5], ["Pt", "1f", 0.5, 0.5, 0]], "relaxed_in": "r²SCAN", "starting_structure": "a calculated one from the Open Quantum Materials Database"}, "values": {"unscreened_plasma_energy_of_free_electrons_eV": 5.92, "least_unscreened_plasma_energy_over_polarisations_eV": 5.86, "polarisation_of_plasmon_and_onset": "none, as they are those of the mean ε", "lowest_plasmon_eV": null, "interband_onset_eV": null, "reflectance_percent": {"450 nm": 61, "550 nm": 58, "633 nm": 54, "650 nm": 54}, "permittivity_at_633_nm": {"ε1": 2.6, "ε2": 22}, "dip_in_reflectance": {"wavelength_nm": 660, "reflectance_percent": 54}, "interband_ε2": {"0.5 eV": 23, "0.75 eV": 33, "1 eV": 36, "1.25 eV": 29, "1.5 eV": 23, "2 eV": 23, "3 eV": 15, "5 eV": 5.3}, "colour_CIELAB": {"L*": 81, "a*": -3, "b*": -3, "C*": 4}, "sunlight_absorbed_by_an_opaque_piece_percent": 37, "daylight_through_a_10_nm_film_percent": 17, "width_of_hyperbolic_range_eV": 0.0, "absorption_of_a_small_sphere_in_water_um2_per_um3": {"400 to 700 nm": 12, "700 to 1350 nm": 5.3}, "mean_interband_ε2_from_800_to_2500_nm": 30}, "ground_state": {"method": "r²SCAN", "program": "dft", "energy_above_hull_meV_per_atom": 31, "magnetic_order": "ferromagnetic"}, "notes_on_the_results": {"notes": ["The free electrons' plasma energy is 5.92 eV (5.9 along a, 5.9 along b and 6.0 along c). The mean ε₁ first rises through zero at 1.80 eV, but with an ε₂ of 21 that is too damped to count as a plasmon. The mean ε has no plasmon up to 24 eV.", "Up to 8 eV, the mean ε₂ of the transitions between bands has local peaks of 37 at 0.9 eV and 27 at 2.3 eV. It is already over 1 at 0.3 eV, the lowest energy that is looked at, so no onset is given.", "At 633 nm, by axis, ε is 6.9 + 20i along a, 3.9 + 26i along b and −3.0 + 22i along c. Depending on the polarisation, it reflects 49% along a, 55% along b and 58% along c, a contrast of 9 points.", "The absorption of a small sphere of it in water has no strong, clear peak between 0.5 and 5 eV, but rises to 100 μm² per μm³ by 5 eV. The sphere's plasmon needs ε₁ near −3.5 and a small ε₂.", "From 1.70 eV to 2.39 eV, ε₁ is negative for one polarisation and positive for another. But to count as hyperbolic it has to be larger in size than ε₂ in both, and no such range is 0.05 eV wide. Within that stretch it comes nearest at 2.26 eV, where ε is 5.8 + 28i along a, −6.1 + 29i along b and −0.61 + 23i along c."]}, "run_times": {"this_property": ["r²SCAN single point with independent-particle optics (4 atoms, 3,744 k-points, 1,872-point k-mesh for the optics, 76 bands, k·p interpolation between the k-points, spin-polarised): 60 s on 16 vCPUs (AMD EPYC)."]}}